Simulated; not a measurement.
{"formula": "Cu3Ga2(SeO3)6", "space_group": "P2_1/c", "property": "a calculation that gave no result", "of": {"calculation": "magnetocrystalline anisotropy", "settings": {"functional": "r2SCAN", "self-consistent": false}}, "method": {"name": "magnetocrystalline anisotropy, for the crystal as relaxed in r²SCAN+U (U = 3 eV on Cu)", "program": "dft"}, "notes": ["The remaining notes are on the crystal's structure and ground state.", "In our tests on ten oxides and oxychlorides of divalent Cu, the gap in r²SCAN with a U missed measured ones by 0.4 eV on average, and was from 1.0 too narrow to 0.4 too wide.", "r²SCAN+U can choose the wrong magnetic order, or give one to a crystal that really has none."], "structure": {"cell": {"a": 12.291, "b": 8.199, "c": 7.608, "beta": 95.92}, "sites": [["Cu", "2a", 0, 0, 0], ["Cu", "4e", 0.1207, 0.1212, 0.3711], ["Ga", "4e", 0.3259, 0.5064, 0.1345], ["Se", "4e", 0.1065, 0.6871, 0.1862], ["Se", "4e", 0.286, 0.0972, 0.0513], ["Se", "4e", 0.456, 0.6979, 0.862], ["O", "4e", -0.0001, 0.7338, 0.5411], ["O", "4e", 0.0176, 0.5345, 0.2425], ["O", "4e", 0.1772, 0.0332, 0.1519], ["O", "4e", 0.1774, 0.5934, 0.0353], ["O", "4e", 0.2467, 0.0179, 0.8487], ["O", "4e", 0.2505, 0.1983, 0.5125], ["O", "4e", 0.3672, 0.7329, 0.1915], ["O", "4e", 0.3868, 0.5262, 0.9117], ["O", "4e", 0.4469, 0.1103, 0.7561]], "relaxed_in": "r²SCAN+U (U = 3 eV on Cu)", "starting_structure": "a measured one from the Crystallography Open Database"}, "ground_state": {"method": "r²SCAN+U", "program": "dft", "energy_above_hull_meV_per_atom": 0, "magnetic_order": "antiferromagnetic"}, "notes_on_the_results": {"notes": ["The anisotropy is not settled, since second variation couldn't be solved, and self-consistent runs alone aren't made for an order of so low a symmetry. The finest k-mesh has 12 points, with a smearing of 0.05 eV."]}, "run_times": {"this_calculation": ["r²SCAN single point with force-theorem magnetic anisotropy, stopped by an error (58 atoms, 12 k-points, spin-polarised): 3.2 min on 16 vCPUs (AMD EPYC).", "r²SCAN single point (58 atoms, 12 k-points, spin-polarised): 83 s on 16 vCPUs (AMD EPYC).", "pymatgen, Ewald sums of magnetic dipoles: 2 s on 4 vCPUs (AMD EPYC).", "Together these used 73 vCPU-minutes."]}}